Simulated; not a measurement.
{"formula": "RuBrCl2", "space_group": "Ama2", "property": "band gap", "method": {"name": "HSE06, without phonons or spin–orbit coupling", "program": "dft", "known_error": "In our tests HSE06 left no gap in two magnets that are measured to have one of about 1 eV or more."}, "notes": ["The calculation keeps the crystal's symmetry, so it could miss a gap that needs orbitals or charges to order, or atoms to pair.", "Spin–orbit coupling, which is left out, can open a gap in a partly filled 4d or 5d shell.", "The remaining notes are on the crystal's structure and ground state.", "Without a U, r²SCAN+rVV10 can turn an insulating oxide or halide with moments into a metal.", "r²SCAN+rVV10 can give a metal moments that are too large, or that the real one lacks, and can choose the wrong order."], "structure": {"cell": {"a": 5.674, "b": 6.135, "c": 10.837}, "sites": [["Ru", "4a", 0, 0, 0], ["Br", "4b", 0.25, 0.1693, 0.1612], ["Cl", "4b", 0.25, 0.1564, 0.8487], ["Cl", "4b", 0.25, 0.1937, 0.4985]], "relaxed_in": "r²SCAN+rVV10", "starting_structure": "a calculated one from the Open Quantum Materials Database"}, "values": {"band_gap_eV": 0.0}, "ground_state": {"method": "r²SCAN+rVV10", "program": "dft", "energy_above_hull_meV_per_atom": 9, "band_gap_eV": 0.0, "magnetic_order": "ferromagnetic"}, "notes_on_the_results": {"notes": ["Neither spin has a gap at the Fermi level in HSE06."]}, "run_times": {"this_property": ["HSE06 single point with band energies, 2 runs (8 atoms, 90 k-points, bands at 13 k-points, spin-polarised): 49 to 56 s each on 16 vCPUs (Intel Xeon).", "PBEsol+U single point, 2 runs (8 atoms, 3×3×3 k-mesh, spin-polarised): 4 to 13 s each on 4 vCPUs.", "PBEsol+U search for the lowest filling of the orbitals (8 atoms, 3×3×3 k-mesh, spin-polarised, light settings): 1.9 min on 4 vCPUs (AMD EPYC).", "Together these used 37 vCPU-minutes."]}}